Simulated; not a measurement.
{"material": "amorphous Hf₀.₉Ti₀.₁O₂ on SiGe", "family": "amorphous insulators on silicon, germanium and other cubic channels", "design": {"channel": "SiGe", "host": "Hf", "guest": "Ti", "share": 0.1, "nitrogen": 0}, "what": "one cell of amorphous Hf₀.₉Ti₀.₁O₂", "formula": "Hf30Ti3O66", "method": "Quenched from the melt with the learned potential PET-MAD, which also gave the vibrations, and relaxed with its cell in r²SCAN (our DFT code). The gap with vibrations is from one snapshot, so its difference from the gap at rest is noisy. A gap is at Γ. It passes over one filled level for every 20 anions, and up to as many empty ones that are spread over fewer than ten atoms. The optical permittivity is from r²SCAN in VASP.", "check_against_measurements": {"summary": "This method failed its check, against internal photoemission from one group on 12 channels and photoemission from seven groups on silicon. Between channels, a change in the insulator's conduction edge over the channel's valence edge was 0.68 eV off (root mean square), where 0.5 was allowed and predicting no change gives 0.70. A change of insulator was 0.69 eV off for electrons, against 0.64, and 0.87 for holes, against 0.92. Without silica, both were about twice as far off as predicting no change. Against internal photoemission, the conduction edges of insulators other than silica lay 0.5 eV too low on silicon, on average, and 0.5 eV too high on germanium. Barriers for holes were 0.7 eV too high on average, and Al₂O₃'s and HfO₂'s on silicon 0.9 to 2.3 eV too high. Nine of the alloy channels weren't compared, SiGe among them. The channel's gap, which the barrier for electrons subtracts, is unchecked, as are the density, the permittivity and the bonds.", "properties": {}}, "caveats": ["By our own rule, a cell is partly crystallised if its cations' strongest Bragg peak is over half a perfect crystal's. Glassy ones have 0.15 to 0.4 of it, and some lie between.", "The hybrid's gaps of these glasses can miss those of real films by about 2 eV either way. Silica's is 9.9 eV against a measured 8.9 (Afanas'ev and Stesmans, 2000)."], "quench_ps": 14.1, "partly_crystallised": false, "density_g_cm3": 8.741, "optical_permittivity_zz": 4.248, "gap_ev": {"r2scan": 3.97, "hse06": 5.218, "dielectric_dependent_pbe0": 5.845, "dielectric_dependent_pbe0_with_vibrations": 5.8}, "cations": {"Hf": {"anions_around": 6.5, "median_bond_angstrom": 2.112}, "Ti": {"anions_around": 5.333, "median_bond_angstrom": 1.915}}, "largest_force_left_ev_angstrom": 0.033, "structure_from_learned_potential": {"lattice_angstrom": [[10.759, 0.0, 0.0], [0.0, 10.759, 0.0], [0.0, 0.0, 10.759]], "sites_fractional": [["O", 0.2917, 0.0942, 0.3872], ["Hf", 0.1824, 0.9607, 0.4836], ["Hf", 0.1414, 0.3371, 0.9654], ["O", 0.0772, 0.7824, 0.5064], ["O", 0.0377, 0.0753, 0.5328], ["O", 0.5001, 0.2883, 0.8597], ["O", 0.6527, 0.4979, 0.1372], ["Hf", 0.5937, 0.4504, 0.7824], ["O", 0.9349, 0.9527, 0.7103], ["O", 0.3349, 0.7111, 0.7175], ["Hf", 0.0545, 0.607, 0.4408], ["O", 0.6343, 0.6808, 0.444], ["O", 0.417, 0.0773, 0.8233], ["O", 0.2541, 0.6322, 0.0687], ["O", 0.0824, 0.6953, 0.7934], ["Hf", 0.7959, 0.4506, 0.028], ["O", 0.8188, 0.0991, 0.2305], ["O", 0.2163, 0.478, 0.8785], ["Hf", 0.4769, 0.3874, 0.0657], ["O", 0.5293, 0.7171, 0.2321], ["O", 0.832, 0.2263, 0.4559], ["Hf", 0.5898, 0.5369, 0.3164], ["O", 0.8047, 0.7715, 0.9638], ["O", 0.046, 0.2255, 0.3355], ["Hf", 0.6793, 0.8356, 0.3484], ["O", 0.2379, 0.123, 0.6182], ["O", 0.2528, 0.3433, 0.3897], ["O", 0.4498, 0.4212, 0.6639], ["Hf", 0.904, 0.1605, 0.0478], ["O", 0.6023, 0.1499, 0.3761], ["Hf", 0.3244, 0.6245, 0.8932], ["Ti", 0.86, 0.832, 0.1104], ["O", 0.4055, 0.6254, 0.4306], ["O", 0.4699, 0.5189, 0.9245], ["O", 0.3542, 0.876, 0.4995], ["O", 0.9497, 0.9747, 0.077], ["O", 0.5697, 0.2622, 0.1492], ["Hf", 0.7664, 0.9415, 0.6609], ["O", 0.0126, 0.4251, 0.4839], ["O", 0.3085, 0.8366, 0.183], ["O", 0.4965, 0.0398, 0.0363], ["Hf", 0.3648, 0.238, 0.7166], ["Hf", 0.3406, 0.457, 0.511], ["O", 0.4763, 0.7651, 0.9608], ["O", 0.634, 0.9288, 0.8073], ["Hf", 0.4607, 0.043, 0.4563], ["Hf", 0.9025, 0.3667, 0.3351], ["O", 0.9538, 0.3372, 0.9437], ["Hf", 0.9034, 0.6435, 0.8226], ["Ti", 0.1714, 0.7422, 0.6621], ["O", 0.422, 0.4921, 0.2101], ["Hf", 0.1194, 0.2606, 0.523], ["O", 0.7187, 0.3374, 0.9007], ["O", 0.584, 0.8995, 0.5395], ["Hf", 0.1358, 0.945, 0.1302], ["O", 0.2179, 0.1994, 0.8565], ["O", 0.2871, 0.0694, 0.151], ["O", 0.8303, 0.7679, 0.2677], ["O", 0.9451, 0.1275, 0.8695], ["O", 0.1968, 0.5853, 0.5573], ["Hf", 0.0734, 0.5877, 0.1376], ["Hf", 0.2157, 0.229, 0.2318], ["O", 0.2041, 0.971, 0.9501], ["Hf", 0.6055, 0.1125, 0.865], ["O", 0.7334, 0.4311, 0.3824], ["Hf", 0.4822, 0.7405, 0.5661], ["O", 0.8572, 0.3252, 0.1559], ["Hf", 0.6476, 0.2904, 0.494], ["Hf", 0.8632, 0.2959, 0.7675], ["O", 0.7068, 0.3653, 0.6574], ["Hf", 0.6352, 0.098, 0.1877], ["Hf", 0.9181, 0.0674, 0.3838], ["Hf", 0.0749, 0.0662, 0.7437], ["O", 0.7873, 0.7565, 0.7198], ["O", 0.0765, 0.9703, 0.3153], ["O", 0.8009, 0.9424, 0.4615], ["O", 0.9408, 0.5718, 0.0055], ["Hf", 0.6397, 0.7481, 0.8581], ["O", 0.9541, 0.5448, 0.2815], ["O", 0.0191, 0.246, 0.6825], ["Hf", 0.3423, 0.661, 0.241], ["O", 0.0405, 0.7742, 0.1241], ["O", 0.4938, 0.1816, 0.5848], ["O", 0.1743, 0.6246, 0.3055], ["O", 0.7163, 0.5712, 0.8842], ["Hf", 0.4834, 0.8705, 0.1166], ["O", 0.9077, 0.4811, 0.7481], ["O", 0.6822, 0.8983, 0.1464], ["O", 0.7221, 0.1125, 0.01], ["O", 0.319, 0.2819, 0.0623], ["O", 0.1754, 0.9105, 0.6766], ["O", 0.09, 0.1702, 0.0951], ["O", 0.5103, 0.4044, 0.4269], ["Ti", 0.3176, 0.0934, 0.9703], ["O", 0.238, 0.3547, 0.6322], ["O", 0.5261, 0.9582, 0.2933], ["O", 0.1335, 0.4051, 0.1428], ["O", 0.5623, 0.6491, 0.7135], ["O", 0.7334, 0.1283, 0.7222]]}, "structure_after_r2scan": {"lattice_angstrom": [[10.733, 0.092, -0.001], [0.092, 10.958, 0.073], [-0.001, 0.073, 10.587]], "sites_fractional": [["O", 0.2883, 0.0936, 0.3886], ["Hf", 0.18, 0.9547, 0.4797], ["Hf", 0.1384, 0.3423, 0.9686], ["O", 0.0769, 0.7805, 0.503], ["O", 0.0409, 0.0714, 0.5333], ["O", 0.5025, 0.2855, 0.8613], ["O", 0.6537, 0.4972, 0.1401], ["Hf", 0.5949, 0.4515, 0.7815], ["O", 0.9383, 0.9527, 0.7205], ["O", 0.3352, 0.7099, 0.7161], ["Hf", 0.0519, 0.6054, 0.442], ["O", 0.6367, 0.6824, 0.4441], ["O", 0.4144, 0.0777, 0.8234], ["O", 0.2532, 0.6346, 0.066], ["O", 0.0827, 0.6945, 0.7948], ["Hf", 0.7971, 0.4521, 0.0291], ["O", 0.8179, 0.0961, 0.2292], ["O", 0.2223, 0.477, 0.8807], ["Hf", 0.4736, 0.3835, 0.0687], ["O", 0.5284, 0.7194, 0.2316], ["O", 0.8311, 0.2267, 0.454], ["Hf", 0.5907, 0.5381, 0.318], ["O", 0.8045, 0.7685, 0.9663], ["O", 0.0452, 0.2245, 0.3379], ["Hf", 0.6812, 0.8369, 0.3509], ["O", 0.2393, 0.1238, 0.6275], ["O", 0.2569, 0.3385, 0.3859], ["O", 0.4487, 0.4225, 0.6642], ["Hf", 0.9031, 0.1628, 0.0496], ["O", 0.6017, 0.1449, 0.3795], ["Hf", 0.328, 0.6212, 0.8923], ["Ti", 0.8584, 0.8374, 0.1095], ["O", 0.4078, 0.6227, 0.4306], ["O", 0.4739, 0.5157, 0.9269], ["O", 0.3531, 0.8729, 0.4935], ["O", 0.9488, 0.9769, 0.0717], ["O", 0.5698, 0.2628, 0.1564], ["Hf", 0.7716, 0.9422, 0.6649], ["O", 0.0194, 0.4235, 0.4816], ["O", 0.306, 0.8348, 0.1763], ["O", 0.4965, 0.0403, 0.0377], ["Hf", 0.3657, 0.2421, 0.7187], ["Hf", 0.3385, 0.4549, 0.5071], ["O", 0.4779, 0.7643, 0.9606], ["O", 0.6369, 0.9272, 0.8113], ["Hf", 0.4618, 0.0404, 0.4609], ["Hf", 0.9046, 0.3698, 0.3373], ["O", 0.952, 0.3388, 0.942], ["Hf", 0.9044, 0.6392, 0.8196], ["Ti", 0.171, 0.741, 0.6609], ["O", 0.4224, 0.4962, 0.2085], ["Hf", 0.1245, 0.255, 0.5246], ["O", 0.7197, 0.3454, 0.9014], ["O", 0.5818, 0.898, 0.5423], ["Hf", 0.1325, 0.9403, 0.1239], ["O", 0.2209, 0.2096, 0.86], ["O", 0.283, 0.0617, 0.1464], ["O", 0.8344, 0.7735, 0.2719], ["O", 0.9435, 0.1329, 0.8693], ["O", 0.1969, 0.5848, 0.5577], ["Hf", 0.0733, 0.5899, 0.1374], ["Hf", 0.2153, 0.2201, 0.236], ["O", 0.1887, 0.9865, 0.9364], ["Hf", 0.6041, 0.1075, 0.8631], ["O", 0.7343, 0.4315, 0.3863], ["Hf", 0.4819, 0.739, 0.564], ["O", 0.8564, 0.324, 0.1587], ["Hf", 0.6464, 0.2876, 0.4926], ["Hf", 0.8645, 0.2977, 0.7654], ["O", 0.7058, 0.3625, 0.656], ["Hf", 0.6328, 0.0974, 0.1876], ["Hf", 0.9166, 0.07, 0.3861], ["Hf", 0.0797, 0.0625, 0.7521], ["O", 0.7893, 0.7573, 0.7176], ["O", 0.0748, 0.9719, 0.3089], ["O", 0.8014, 0.9455, 0.4645], ["O", 0.9437, 0.5685, 0.0022], ["Hf", 0.6415, 0.7465, 0.8572], ["O", 0.9511, 0.5475, 0.2809], ["O", 0.0193, 0.2422, 0.6811], ["Hf", 0.3425, 0.6614, 0.2394], ["O", 0.0387, 0.7752, 0.1188], ["O", 0.4924, 0.1816, 0.5857], ["O", 0.174, 0.6249, 0.3063], ["O", 0.7193, 0.5729, 0.8832], ["Hf", 0.4825, 0.8711, 0.1159], ["O", 0.9085, 0.482, 0.7413], ["O", 0.6821, 0.8994, 0.1468], ["O", 0.7198, 0.1188, 0.0084], ["O", 0.3183, 0.2795, 0.0698], ["O", 0.1758, 0.9067, 0.6734], ["O", 0.0883, 0.1778, 0.0951], ["O", 0.5108, 0.404, 0.4254], ["Ti", 0.3133, 0.0979, 0.9689], ["O", 0.2378, 0.3545, 0.6305], ["O", 0.5244, 0.9589, 0.2943], ["O", 0.1306, 0.4106, 0.1437], ["O", 0.5634, 0.648, 0.7132], ["O", 0.7318, 0.1262, 0.7194]]}, "run_times": ["r²SCAN and HSE06 on the channel's crystal in our DFT code (8 atoms): 40 s on 16 vCPUs (AMD EPYC).", "melt, quench and vibrations of the glass with PET-MAD, 6 runs (99 atoms): 1,401 to 1,451 s each on 4 vCPUs (AMD EPYC).", "r²SCAN relaxation of the glass in our DFT code, 6 runs (99 atoms): 182 to 562 s each on 16 vCPUs (AMD EPYC).", "levels of the glass in our DFT code, once with HSE06 and twice with dielectric-dependent PBE0, 6 runs (99 atoms): 435 to 839 s each on 16 vCPUs (AMD EPYC, Intel Xeon).", "melt and quench of the insulator on the channel with PET-MAD, 10 runs (221 atoms): 618 to 2,094 s each on 16 vCPUs (AMD EPYC, Intel Xeon).", "r²SCAN relaxation of the stack in our DFT code, 10 runs (221 atoms): 302 to 654 s each on 16 vCPUs (Intel Xeon)."]}